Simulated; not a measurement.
{"formula": "RhS4", "space_group": "P2_1/c", "property": "one free layer's structure and bands, and the energy to peel it off the crystal", "method": {"name": "r²SCAN+rVV10", "program": "dft", "known_error": "In our tests its exfoliation energies lay within the wide scatter of measurements for three crystals and 35% under the one measurement for a fourth, and of gapless layers only graphene has been compared, whose work function it put 0.3 eV too low."}, "notes": ["The layer's values leave out spin–orbit coupling.", "The shortest contact between the crystal's layers is S–S.", "The layer was relaxed with about 14 Å of vacuum between its images, keeping its symmetry, and wasn't tested for distortions or unstable vibrations. Its cell is converged to about 0.3% by its stress, with any steps made between relaxations in fixed cells.", "The space group and the ground state are the bulk crystal's, as are the sizes of the errors in the later notes, though their warnings about the method hold for the layer too."], "caution": "Some of these results are doubtful; see the notes after them.", "values": {"exfoliation_energy_meV_per_Å2": 20.9, "exfoliation_energy_meV_per_atom": 63, "exfoliation_energy_from_a_better_stacking_meV_per_Å2": 25.2, "layer_band_gap_eV": 0.0, "layer_states_at_fermi_level_per_eV_per_atom": 0.53, "layer_work_function_eV": 5.92, "layer_magnetic_order": "none", "layer_thickness_between_outermost_nuclei_Å": 3.52, "layer_strain_when_freed_percent": {"least": -0.2, "greatest": 0.2}, "layer_spacing_in_the_crystal_Å": 6.33, "shortest_contact_between_layers_Å": 3.32}, "structure": {"free_layer": {"layer_group_in_its_standard_setting": "p2_1/b11", "cell": {"a": 4.647, "b": 6.507, "gamma": 90.0}, "columns": ["element", "x", "y", "height_Å"], "atoms": [["Rh", 0.0, 0.0, 0.0], ["Rh", 0.5, 0.5, 0.0], ["S", 0.1747, 0.4565, -1.762], ["S", 0.3253, 0.9565, -1.762], ["S", 0.6685, 0.7889, -1.2], ["S", 0.8315, 0.2889, -1.2], ["S", 0.1685, 0.7111, 1.2], ["S", 0.3315, 0.2111, 1.2], ["S", 0.6747, 0.0435, 1.762], ["S", 0.8253, 0.5435, 1.762]], "relaxed_in": "r²SCAN+rVV10"}, "bulk_crystal": {"cell": {"a": 6.331, "b": 4.655, "c": 6.498, "beta": 90.35}, "sites": [["Rh", "2a", 0, 0, 0], ["S", "4e", 0.1897, 0.1674, 0.7119], ["S", "4e", 0.2777, 0.6768, 0.0449]], "relaxed_in": "r²SCAN+rVV10", "starting_structure": "a calculated one from the Alexandria database"}}, "ground_state": {"method": "r²SCAN+rVV10", "program": "dft", "energy_above_hull_meV_per_atom": 84, "magnetic_order": "none"}, "notes_on_the_results": {"notes": ["By an estimate from runs of rigid layers, the crystal would gain 4.3 meV/Å² by sliding its layers to another stacking."]}, "run_times": {"this_property": ["r²SCAN+rVV10 single point, 15 runs (10 atoms): from 9 s (108 k-points, cell with vacuum) to 26 s (1,188 k-points) on 16 vCPUs (AMD EPYC), summing to 4.4 min.", "r²SCAN+rVV10 relaxation in a fixed cell, 4 runs (10 atoms, 108 k-points, cell with vacuum): from 13 s (4 steps) to 15 s (3 steps) on 16 vCPUs (AMD EPYC), summing to 56 s.", "r²SCAN+rVV10 single point with band energies (10 atoms, 108 k-points, bands at 148 k-points, cell with vacuum): 18 s on 16 vCPUs (AMD EPYC).", "Together these used 90 vCPU-minutes."]}}